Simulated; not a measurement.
{"formula": "Ba2CaIrO6", "space_group": "Fm-3m", "property": "effective masses", "method": {"name": "r²SCAN without spin–orbit coupling or phonons, as the bare bands' conductivity masses, averaged over each edge's carriers at 300 K", "program": "The DFT code and BoltzTraP2 26.3.1", "known_error": "We have no test on magnets, whose masses depend strongly on the functional."}, "notes": ["The distance to the next band is the least at one k-point, among the states within 0.1 eV of the edge.", "The masses are averaged over magnetic domains.", "Spin–orbit coupling on its heavy atoms can change the masses markedly.", "The moments are held in their order, which a real crystal may have lost at 300 K. Another order, even of nearly the same energy, can halve or double a heavy mass.", "The remaining notes are on the crystal's structure and ground state.", "The magnetic orders were compared without spin–orbit coupling, which is strong on Ir, and can change which is lowest.", "r²SCAN can choose the wrong magnetic order, or give one to a crystal that really has none."], "caution": "Some of these results are doubtful; see the notes after them.", "values": {"electron_mass_mₑ": 1.0, "electron_density_of_states_mass_mₑ": 1.3, "effective_density_of_conduction_states_at_300_K_per_cm3": 3.5e+19, "distance_to_the_next_conduction_band_of_its_spin_eV": 0.49, "hole_mass_mₑ": 2.6, "hole_density_of_states_mass_mₑ": 3.3, "effective_density_of_valence_states_at_300_K_per_cm3": 1.5e+20, "distance_to_the_next_valence_band_of_its_spin_eV": 0.26}, "structure": {"cell": {"a": 8.37}, "sites": [["Ba", "8c", 0.25, 0.25, 0.25], ["Ca", "4a", 0, 0, 0], ["Ir", "4b", 0.5, 0.5, 0.5], ["O", "24e", 0.2698, 0, 0]], "relaxed_in": "r²SCAN", "starting_structure": "a measured one from the Crystallography Open Database"}, "ground_state": {"method": "r²SCAN", "program": "dft", "energy_above_hull_meV_per_atom": 0, "magnetic_order": "antiferromagnetic"}, "notes_on_the_results": {"notes": ["The gap of these bands, 0.53 eV, is well under HSE06's, 1.70, but HSE06 can overstate the gaps of such compounds, so either may be the nearer.", "The real crystal may be a metal, without these band edges.", "The magnetic cell is twice as large as the crystal's primitive cell. That folds the bands, so the next band can be the same one, brought from another wavevector.", "The remaining notes are on the crystal's structure and ground state.", "Without a U, the gap in r²SCAN of a compound with moments on an open d shell can be several times too narrow."]}, "run_times": {"this_property": ["r²SCAN single point with band energies, 5 runs (20 atoms, 150 k-points, spin-polarised): from 16 s (bands at 30 k-points) to 65 s (bands at 226 k-points) on 16 vCPUs (AMD EPYC), summing to 3.5 min.", "BoltzTraP2, band interpolation and Boltzmann transport (20 atoms, 10 bands, 354 irreducible k-points): 5 s on 4 vCPUs (Intel Xeon).", "Together these used 56 vCPU-minutes."]}}